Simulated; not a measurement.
{"formula": "Sr2Zn2AsP2", "space_group": "C2/m", "property": "orbital make-up of the electronic states", "method": {"name": "r²SCAN, with Löwdin's projections of the states", "program": "our DFT code", "known_error": "In our tests on 61 crystals, our DFT code and VASP agreed within 0.05 eV on a centre and 1 point on a share nine times in ten, but another choice of orbitals often changes a share by 10 to 60% of itself, and typically moves a centre by 0.1 eV, or by 0.3 for an early metal's d and 0.7 for a metal's p."}, "notes": ["Our DFT code projects the states on free atoms' orbitals, made orthogonal by Löwdin's method, and our own script averages over energy, so counts and shares are approximate.", "A shell's centre is the mean energy of the middle 80% of its filled states, over all its element's atoms, and its marks are the means around their 10% and 90% points. Its count includes its share of the bonds, so a formally empty shell has one too.", "In our tests against measurement (in arXiv:1505.05245 and arXiv:2007.11150), r²SCAN put the d states of Zn and Cd 1.6 to 3.2 eV too high.", "Energies are from the valence-band top, and states are counted down to −17 eV. A shell may have gaps between its marks, so its centre is a mean and needn't be a level. Weight in a distant band can pull a mark far out, and the centre too.", "The shares of the highest filled and the lowest empty state are means over any states that are degenerate with them. Those within 0.3 eV can differ, since a flatter band nearby can outweigh that state.", "The rest of the states lies in shells that aren't named, such as most elements' outer s, or in no orbital, as between the atoms. Most metals' empty p shells aren't projected on, so their neighbours' counts and shares take in part of that weight.", "The empty d shell of Sr is projected on for the shares, and not for the counts.", "The d shell of Sr is wide enough to take in part of the neighbours' states, so its weight in the filled states can be too high."], "caution": "The crystal's structure or ground state is in some doubt; see the notes after the results.", "structure": {"cell": {"a": 15.97, "b": 4.178, "c": 11.759, "beta": 126.03}, "sites": [["Sr", "4i", 0.1114, 0, 0.4521], ["Sr", "4i", 0.2346, 0, 0.8399], ["Zn", "4i", 0.0891, 0, 0.1488], ["Zn", "4i", 0.4629, 0, 0.1802], ["As", "4i", 0.4256, 0, 0.3737], ["P", "4i", 0.107, 0, 0.9571], ["P", "4i", 0.3525, 0, 0.7114]], "relaxed_in": "r²SCAN", "starting_structure": "a calculated one, made by putting other elements into a structure from the Materials Project or the Crystallography Open Database and relaxing it with the learned potential PET-OMat"}, "values": {"filled_shells": {"Zn 3d": {"electrons_per_atom": 10.0, "centre_eV": -7.73, "lower_mark_eV": -8.0, "upper_mark_eV": -7.4}, "As 4s": {"electrons_per_atom": 1.7, "centre_eV": -10.91, "lower_mark_eV": -12.4, "upper_mark_eV": -7.9}, "As 4p": {"electrons_per_atom": 4.4, "centre_eV": -2.71, "lower_mark_eV": -5.3, "upper_mark_eV": -1.0}, "P 3p": {"electrons_per_atom": 4.8, "centre_eV": -2.99, "lower_mark_eV": -5.7, "upper_mark_eV": -1.5}}, "shares_within_0.3_eV_of_the_valence_band_top_percent": {"As 4p": 68, "Sr 4d": 17, "P 3p": 12, "Zn 3d": 1, "the rest": 3}, "shares_within_0.3_eV_of_the_conduction_band_bottom_percent": {"Sr 4d": 36, "As 4p": 19, "P 3p": 16, "As 4s": 4, "Zn 3d": 1, "the rest": 24}, "shares_of_the_highest_filled_state_percent": {"As 4p": 73, "Sr 4d": 13, "P 3p": 12, "Zn 3d": 1, "the rest": 2}, "shares_of_the_lowest_empty_state_percent": {"Sr 4d": 41, "P 3p": 15, "As 4p": 13, "As 4s": 3, "Zn 3d": 1, "the rest": 27}}, "ground_state": {"method": "r²SCAN", "program": "our DFT code", "energy_above_hull_meV_per_atom": 13, "magnetic_order": "none"}, "notes_on_the_results": {"notes": ["The remaining notes are on the crystal's structure and ground state.", "In r²SCAN, a gap as narrow as this crystal's is often half the real one, or less."]}, "run_times": {"this_property": ["Our DFT code, r²SCAN single point with density of states, 2 runs (14 atoms, 8×8×8 k-mesh, 14×14×14 k-mesh for the density of states): 2.4 to 2.5 min each on 16 vCPUs (AMD EPYC).", "Of these, the runs added for the analysis of the shells (methods run: r²SCAN) used 39 vCPU-minutes.", "Of these, the runs added for the analysis of the band edges (methods run: r²SCAN) used 38 vCPU-minutes.", "A calculation may also rest on runs that weren't added for it."]}}